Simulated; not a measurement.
{"formula": "WMoTe2Se2", "space_group": "P-6m2", "property": "point defect", "of": {"defect": "Se vacancy"}, "method": {"name": "HSE06 supercell at one k-point, with the atoms held where r²SCAN+rVV10 left them after a search in PBEsol, and corrected for its size", "program": "VASP 6.6.1, with our DFT code for the band gap and the permittivities, and pydefect 0.10.1 for the correction", "known_error": "Seven anion vacancies' levels were 0.5 eV from measured ones on average."}, "notes": ["Charges from +2 to −2 were calculated, in a supercell of 54 atoms whose images lie 10.2 Å apart. There, at one mean-value k-point, away from Γ, VASP relaxed ten defect structures with PBEsol, and then, with r²SCAN+rVV10, the best at each charge that the defect held. A relaxation stops, often at its first step in the second functional, once it is predicted to gain under 4 meV more in the first or 8 meV in the second, and that gain is counted. One that runs out of steps may have up to 50 meV left. The size correction (after Kumagai and Oba) uses a static permittivity of 7.5 to 18.2 by axis.", "The remaining notes are on the crystal's structure and ground state.", "Without spin–orbit coupling, a narrow gap in r²SCAN+rVV10 of a compound of Sb, Te, Hg or Tl can be too wide as well as too narrow.", "With spin–orbit coupling a gap in r²SCAN+rVV10 is usually too narrow, so it needn't be nearer the real one than the gap without."], "caution": "Some of these results are doubtful; see the notes after them.", "structure": {"cell": {"a": 3.412, "c": 13.708}, "sites": [["W", "1a", 0, 0, 0], ["Mo", "1d", "1/3", "2/3", 0.5], ["Te", "2g", 0, 0, 0.3655], ["Se", "2h", "1/3", "2/3", 0.1187]], "relaxed_in": "r²SCAN+rVV10", "starting_structure": "a calculated one from the Alexandria database"}, "values": {"host_band_gap_eV": 1.06, "stable_charges": [0, -1], "further_charges_may_be_stable": true, "transition_levels": [{"charges": "0/-1", "above_valence_band_eV": 0.81, "below_conduction_band_eV": 0.25}]}, "ground_state": {"method": "r²SCAN+rVV10", "program": "our DFT code", "energy_above_hull_meV_per_atom": 35, "magnetic_order": "none"}, "notes_on_the_results": {"notes": ["VASP then ran HSE06 on three of the defect's structures and on the perfect cell, with the atoms held. Those are the states that were stable in r²SCAN or might become so, and the hybrid hasn't tested any other charge. The valence-band top is the perfect cell's highest level, moved by r²SCAN's step from its k-point to the true top, and the gap of 1.1 eV is HSE06's by our DFT code. These values leave out spin–orbit coupling, which narrows the ground state's gap by 0.13 eV.", "As the Fermi level rises through the gap, the defect's charge goes from 0 to −1. (0/−1) lies 0.81 eV above the valence-band top and 0.25 eV below the conduction-band bottom. No positive state was found to be stable in the gap.", "Counting from the valence-band top, the study from r²SCAN+rVV10's energies, in the same gap, has (0/−1) at 0.85 eV.", "At a charge of 0, its 3 nearest W (at first 2.56 Å away) move about 0.05 Å inwards. At a charge of −1, with one unpaired electron and 57% of the atoms' spin on one W, its 3 nearest W (at first 2.56 Å away) move about 0.05 Å inwards.", "The study in r²SCAN has these doubts, which the hybrid hasn't tested. With the Fermi level at the valence-band top, Te on Se's site and a distant vacancy of Te together cost 0.9 eV less, so there this vacancy may turn into such a pair."]}, "run_times": {"this_property": ["Our DFT code, r²SCAN single point, 2 runs (6 atoms): 8 s (98 k-points) and 11 s (363 k-points) on 4 vCPUs (AMD EPYC).", "Our DFT code, r²SCAN single point with band energies, 2 runs (6 atoms, 243 k-points): 10 s (bands at 18 k-points) and 21 s (bands at 98 k-points) on 4 vCPUs (AMD EPYC).", "Our DFT code, HSE06 single point with band energies (6 atoms, 128 k-points, bands at 3 k-points): 1.7 min on 16 vCPUs (Intel Xeon).", "Our DFT code, HSE06 single point (6 atoms, 128 k-points): 29 s on 16 vCPUs (AMD EPYC).", "Our DFT code, r²SCAN single point with band energies (6 atoms, 243 k-points, bands at 4 k-points): 10 s on 4 vCPUs (Intel Xeon).", "Our DFT code, r²SCAN DFPT Γ-point phonons, permittivity and Born charges with their ground state (6 atoms, 363 k-points, further k-points of its own for the field's response): 38 s on 16 vCPUs (AMD EPYC).", "pydefect, finite-size charge corrections, 12 runs: 2 to 4 s each on 4 vCPUs, summing to 30 s.", "Its runs, timed or not, include those on the perfect crystal, and the semilocal search for the defect's structures."]}}